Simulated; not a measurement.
{"formula": "Ca2Hf7O16", "space_group": "R-3", "property": "infrared spectrum", "method": {"name": "r²SCAN, from the harmonic vibrations at Γ and the Born charges", "program": "dft", "known_error": "In our tests of r²SCAN on 200 measured infrared and Raman lines of 41 crystals, half of the frequencies were within 1.6% and nine in ten within 7%, soft ones worst, but no intensity was compared with a measurement."}, "notes": ["By symmetry, the optical modes are 12Ag + 12Eg, seen in Raman spectra alone; and 12Au + 12Eu, seen in infrared spectra alone.", "The lines are at their harmonic, transverse frequencies. Stability away from Γ wasn't calculated. Only some are described one by one, mostly the strongest. Intensities are areas, averaged over directions and for a mole of the formula as it's written. A relative one has the largest as 100, and is null where symmetry forbids the line. Brackets give the direction of the field that is absorbed. Only the main shares of the kinetic energy are given. A line with no motion named may still stretch bonds.", "The values leave out spin–orbit coupling.", "The remaining notes are on the crystal's structure and ground state.", "The gap in r²SCAN is typically 20 to 30% too narrow, by our tests."], "structure": {"cell": {"a": 6.327, "c": 26.355}, "sites": [["Ca", "6c", 0, 0, 0.3333], ["Hf", "3a", 0, 0, 0], ["Hf", "18f", 0.0016, 0.3725, 0.8859], ["O", "6c", 0, 0, 0.238], ["O", "6c", 0, 0, 0.4263], ["O", "18f", 0.0077, 0.2882, 0.9596], ["O", "18f", 0.0135, 0.2877, 0.1361]], "relaxed_in": "r²SCAN", "starting_structure": "a calculated one from the Materials Project"}, "values": {"infrared_active_lines": 24, "strongest_line_cm-1": 296, "its_intensity_km_per_mol": 5643, "total_intensity_km_per_mol": 24797, "highest_polar_longitudinal_frequency_cm-1": 745, "lines": [{"frequency_cm-1": 97, "symmetry": "Eg", "relative_intensity": null, "raman_active": true, "kinetic_energy": "Hf 95%"}, {"frequency_cm-1": 260, "symmetry": "Eu (⊥ c)", "relative_intensity": 39, "raman_active": false, "kinetic_energy": "O 80%, Hf 18%"}, {"frequency_cm-1": 296, "symmetry": "Eu (⊥ c)", "relative_intensity": 100, "raman_active": false, "kinetic_energy": "O 75%, Hf 25%"}, {"frequency_cm-1": 327, "symmetry": "Eu (⊥ c)", "relative_intensity": 28, "raman_active": false, "kinetic_energy": "O 91%"}, {"frequency_cm-1": 337, "symmetry": "Au (∥ c)", "relative_intensity": 77, "raman_active": false, "kinetic_energy": "O 72%, Hf 24%"}, {"frequency_cm-1": 381, "symmetry": "Eu (⊥ c)", "relative_intensity": 40, "raman_active": false, "kinetic_energy": "O 93%", "motion": "stretches Hf–O"}, {"frequency_cm-1": 390, "symmetry": "Au (∥ c)", "relative_intensity": 21, "raman_active": false, "kinetic_energy": "O 95%", "motion": "stretches Hf–O"}, {"frequency_cm-1": 457, "symmetry": "Eu (⊥ c)", "relative_intensity": 23, "raman_active": false, "kinetic_energy": "O 99%", "motion": "stretches Hf–O"}, {"frequency_cm-1": 618, "symmetry": "Eu (⊥ c)", "relative_intensity": 27, "raman_active": false, "kinetic_energy": "O 99%", "motion": "stretches Hf–O"}, {"frequency_cm-1": 799, "symmetry": "Ag", "relative_intensity": null, "raman_active": true, "kinetic_energy": "O 98%", "motion": "stretches Hf–O"}], "all_absorbing_lines_cm-1": [101, 110, 119, 161, 166, 193, 203, 229, 244, 260, 274, 296, 327, 337, 381, 390, 456, 457, 483, 534, 582, 618, 650, 735], "their_relative_intensities": [1, 1, 1, 1, 2, 6, 13, 18, 1, 39, 0, 100, 28, 77, 40, 21, 4, 23, 11, 1, 5, 27, 17, 2]}, "ground_state": {"method": "r²SCAN", "program": "dft", "energy_above_hull_meV_per_atom": 3, "magnetic_order": "none"}, "notes_on_the_results": {"notes": ["The Born charges, as means over directions and each element's atoms, are 2.48 for Ca, 5.10 for Hf and −2.54 for O."]}, "run_times": {"this_property": ["r²SCAN DFPT Γ-point phonons, permittivity and Born charges with their ground state (25 atoms, 32 k-points, 32-point k-mesh for the field's response in a reduced basis): 8.9 min on 16 vCPUs (AMD EPYC)."]}}